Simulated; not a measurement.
{"formula": "Mg2CdO3", "space_group": "Cc", "property": "surface energy and band edges", "of": {"face": "(0 0 1)", "terminations": ["half a plane of O, with Mg2Cd at 2.00 Å beneath it as cut", "half a plane of O, with O at 0.17 Å beneath it as cut"]}, "method": {"name": "r²SCAN on a slab", "program": "dft"}, "notes": ["The cut leaves half of one plane on each side, and a face that ends in a whole plane can have very different values.", "The cut breaks 10.3 Mg–O (1.98 to 1.99 Å) and 6.9 Cd–O (2.19 to 2.20 Å) bonds per nm², for the two new faces together.", "The slab's two sides differ, so its energy and stress are their means, and any pair of numbers is in the order of the terminations.", "The slab is bare and stoichiometric. A learned potential (PET-OMat) chose its cut.", "The remaining notes are on the crystal's structure and ground state.", "The gap of an oxide of Zn, Cd, In or tetravalent Sn in r²SCAN is often half the real one."], "caution": "Some of these results are doubtful; see the notes after them.", "structure": {"cell": {"a": 5.773, "b": 10.069, "c": 5.73, "beta": 108.78}, "sites": [["Mg", "4a", 0, 0.0827, 0], ["Mg", "4a", 0.0006, 0.2448, 0.4994], ["Cd", "4a", 0.0028, 0.4135, 0.0071], ["O", "4a", 0.3568, 0.0992, 0.1043], ["O", "4a", 0.362, 0.2666, 0.6335], ["O", "4a", 0.4041, 0.4187, 0.1359]], "relaxed_in": "r²SCAN", "starting_structure": "a calculated one from the Alexandria database", "slab": {"atoms": 36, "thickness_A": 16.3, "surface_cell": {"a": 5.77, "b": 5.8, "gamma": 60.2}}}, "values": {"mean_surface_energy_J_per_m2": null, "ionisation_energy_eV": null, "electron_affinity_eV": null}, "ground_state": {"method": "r²SCAN", "program": "dft", "energy_above_hull_meV_per_atom": 126, "magnetic_order": "none"}, "notes_on_the_results": {"notes": ["As cut, the slab has an electric field inside, from a polar cut or from charge that passes between its sides, and it wasn't relaxed. Another termination of this face needn't have one. Such a field tilts a slab's levels, and makes its energy depend on its thickness. So its figures are unreliable, and none is given as a value.", "The remaining notes are on the crystal's structure and ground state.", "Another structure of this formula, one from OQMD in space group P-3m1, lies 72 meV per atom below the crystal."], "on_the_method": {"known_error": "None applies, since it gives no value."}}, "run_times": {"this_property": ["The learned potential PET-OMat, first guess at the structure, which DFT may not use (12 atoms): 13 s on 4 vCPUs (AMD EPYC).", "The learned potential PET-OMat, screening and relaxations of candidate slabs, 5 runs (at most 128 atoms): from 58 s (1 face) to 6.2 min (14 faces) on 16 vCPUs (AMD EPYC), summing to 13 min.", "r²SCAN relaxation in a fixed cell, 4 runs (cell with vacuum): from 12 s (36 atoms, 9 k-points, 4 steps) to 59 s (120 atoms, 3 k-points, 4 steps) on 16 vCPUs (AMD EPYC), summing to 2.1 min.", "r²SCAN single point, 17 runs: from 15 s (36 atoms, 16 k-points, cell with vacuum) to 2.7 min (60 atoms, 100 k-points, cell with vacuum) on 16 vCPUs (AMD EPYC), summing to 17 min.", "r²SCAN single point, 6 runs: from 11 s (12 atoms, 80 k-points) to 27 s (36 atoms, 9 k-points, cell with vacuum) on 4 vCPUs (AMD EPYC), summing to 1.9 min.", "r²SCAN single point with band energies, 2 runs (cell with vacuum): 69 s (48 atoms, 16 k-points, bands at 38 k-points) and 4.0 min (120 atoms, 8 k-points, bands at 22 k-points) on 16 vCPUs (AMD EPYC).", "r²SCAN single point with band energies, 2 runs (12 atoms, bands at 1 k-point): 10 s (45 k-points) and 12 s (4×4×4 k-mesh) on 4 vCPUs (AMD EPYC).", "HSE06 single point (12 atoms, 4×4×4 k-mesh): 22 s on 16 vCPUs (AMD EPYC).", "HSE06 single point, 2 runs (cell with vacuum): 48 s (36 atoms, 9 k-points) and 2.4 min (84 atoms, 3 k-points) on 16 vCPUs (AMD EPYC).", "Together these used 11 vCPU-hours.", "These runs were for 7 cuts of its faces together."]}}